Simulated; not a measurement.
{"formula": "Ho", "space_group": "Fm-3m", "property": "optical response and colour of a metal", "method": {"name": "r²SCAN", "program": "our DFT code", "known_error": "In our tests on 21 metals, its reflectance near 633 nm missed the measured one by 4 percentage points in the median, but by 19 to 28 in copper, TiN and AuAl₂, and in an earlier test by 38 in VN."}, "notes": ["The spectrum is that of independent particles, without local fields or spin–orbit coupling. The free electrons' damping isn't calculated, but taken as 0.1 eV. The transitions between bands are smeared by 0.1 eV, and their lifetimes, which would smooth peaks and dips, are left out.", "A reflectance is a flat surface's at normal incidence, and the colour is that of its mirror reflection in daylight. They and ε are means over polarisations. The film is free-standing and has that mean ε, and the sunlight is AM1.5G. The sphere is far smaller than the wavelength, and a value for a range is a mean over photon energy.", "The 4f electrons of Ho are held in the core, so every transition from or to them is missing.", "The lowest plasmon is taken as the first energy at which ε₁ rises through zero with an ε₂ under 2, or under 5 if that zero is sharp. The strongest peak of energy loss can lie far higher.", "The remaining notes are on the crystal's structure and ground state.", "Ho is calculated as trivalent, with its 4f electrons held in the core, so their moment and levels are left out. Its PAW file is pslibrary's, regenerated with an added f projector that was set by agreement with VASP."], "values": {"unscreened_plasma_energy_of_free_electrons_eV": 4.5, "lowest_plasmon_eV": 6.72, "interband_onset_eV": null, "reflectance_percent": {"450 nm": 53, "550 nm": 54, "633 nm": 56, "650 nm": 56}, "permittivity_at_633_nm": {"ε1": -3.5, "ε2": 17}, "interband_ε2": {"0.5 eV": 34, "0.75 eV": 30, "1 eV": 25, "1.25 eV": 25, "1.5 eV": 23, "2 eV": 17, "3 eV": 11, "5 eV": 2.6}, "plasmonic_quality_−ε1/ε2_at_633_nm": 0.2, "colour_CIELAB": {"L*": 79, "a*": 1, "b*": 1, "C*": 1}, "sunlight_absorbed_by_an_opaque_piece_percent": 41, "daylight_through_a_10_nm_film_percent": 28, "absorption_of_a_small_sphere_in_water_um2_per_um3": {"400 to 700 nm": 19, "700 to 1350 nm": 6.2}, "mean_interband_ε2_from_800_to_2500_nm": 27}, "structure": {"cell": {"a": 4.981}, "sites": [["Ho", "4a", 0, 0, 0]], "relaxed_in": "r²SCAN", "starting_structure": "a calculated one from the Materials Project"}, "ground_state": {"method": "r²SCAN", "program": "our DFT code", "energy_above_hull_meV_per_atom": 39, "magnetic_order_without_4f_moments": "none"}, "notes_on_the_results": {"notes": ["With the transitions between bands, the lowest plasmon lies at 6.72 eV, where the mean ε₁ rises through zero and ε₂, with the free electrons' part, is 1.9.", "Up to 8 eV, the mean ε₂ of the transitions between bands has local peaks of 34 at 0.6 eV, 3.1 at 6.2 eV and 4.3 at 7.1 eV. It is already over 1 at 0.3 eV, the lowest energy that is looked at, so no onset is given. A clear window, in which it stays under 1 just above the plasmon, is looked for only where the plasmon lies under 5 eV.", "Between 0.5 and 5 eV, a small sphere of it in water absorbs with its most prominent peak at 3.88 eV, where its cross-section for each volume is 58 μm² per μm³ and ε is −2.9 + 7.2i. By 5 eV that cross-section has risen further, to 190. The sphere's plasmon needs ε₁ near −3.5 and a small ε₂.", "The remaining notes are on the crystal's structure and ground state.", "Another structure of this formula, a measured one (COD 9010994) in space group P6_3/mmc, lies 38 meV per atom below the crystal."]}, "run_times": {"this_property": ["Our DFT code, r²SCAN single point with independent-particle optics (1 atom, 12×12×12 k-mesh, 21 bands, k·p interpolation between the k-points): 12 s on 4 vCPUs (AMD EPYC)."]}}